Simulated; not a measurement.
{"material": "amorphous SiO₂/largely crystalline HfO₂ with an oxide layer of Sm, at 10.9×10¹⁴ cations/cm²", "family": "thinner and thicker dipole layers between amorphous silica and largely crystalline hafnia", "design": {"dopant": "Sm", "codopant": null, "share": 50, "cations": 12}, "added_cations_1e14_per_cm2": {"Sm": 10.88}, "method": "Learned potentials made this structure. NEP89 quenched the two films, and PET-MAD relaxed them, and then, with every mass set to 25 u, melted the middle of the stack at 5000 K, held it at 3200 K for 4.5 ps, cooled it to 1400 K in 9 ps and then to 100 K, and relaxed it. r²SCAN in our DFT code at 500 eV (PAW, Γ point, dipole correction) then relaxed it for up to 12 steps, towards 0.12 eV/Å. Atoms tagged 0 stayed where the potentials put them, and those tagged 2 moved as one body. The undoped stacks' and crystalline oxides' values were calculated beforehand in our DFT code, with the same PAW files. A threshold shift is the vacuum step of a blank, which is the same stack with a layer of HfO₂, less this stack's. The learned potential is poor for open 4f shells, so it melted Y in place of Sm, and only the DFT relaxation tells the two apart. There Sm is trivalent, with its 4f electrons held in the core, so their levels are left out of the gap. The blank's layer has as many cations as this one. What HSE06 adds to the blank is taken from a blank with eight. No cell was tested for whether bonds still join the silica to the hafnia.", "check_against_measurements": "At this dose the method failed its check. With La, Al and Y, mean shifts from the blank were 0.37 V off, where predicting no shift gives 0.29, though the three came out in the measured order. From the stack with no layer, which wasn't the check's zero, they were 0.20 V off. The measured values were interpolated or scaled from other doses, and the other elements and quantities are unchecked at this one. No measured shift was compared for Sm.", "limits": "There is no silicon channel, gate metal or fixed charge, and the layer was put at the interface by hand. The potentials have no explicit long-range electrostatics. PET-MAD's energies favour large dipoles more than r²SCAN's do, so it probably exaggerates differences between layers. The slab's free faces can set its gap. The melt's height is fixed by an assumed volume for each oxide, which the added thickness mostly repeats.", "note": "This is one small glass. Its step scatters from glass to glass by 0.6 to 1.2 V, depending on the layer, so only the mean of many is a prediction. A state's shares are as our DFT code divides it among the atoms, and another division would give other shares.", "caution": "Some of these results are doubtful; see the notes after them.", "zero_of_the_shifts": "The blank only adds HfO₂ to HfO₂, which should shift nothing, yet its vacuum step lies 0.41 ± 0.05 V from that of the stack with no layer, for an unknown cause. So the zero of these shifts is unsure by about that much, and those from the blank were mostly more negative than the measured ones.", "threshold_shift_of_all_cells_V": {"mean": -0.687, "standard_error": 0.083, "cells": 125, "mean_from_the_stack_with_no_layer": -0.275}, "r2SCAN": {"vacuum_step_hafnia_less_silica_eV": 0.651, "slab_gap_eV": 3.419, "highest_filled_state_shares": {"O": 0.95, "Si": 0.0, "Hf": 0.04, "Sm": 0.0}, "lowest_empty_state_shares": {"O": 0.72, "Si": 0.19, "Hf": 0.0, "Sm": 0.09}, "threshold_shift_V": -2.633, "largest_force_left_eV_per_angstrom": 0.11, "dopants": {"Sm": {"effective_coordination_number": 5.05, "oxygen_bond_angstrom": 2.307, "share_of_its_oxygens_on_Si": 0.52, "share_of_its_oxygens_on_Hf": 0.55}}, "Si_O_Si_bridges": 37, "oxygens_on_one_Si": 22, "O_O_bonds": 0}, "structure_from_the_learned_potentials": {"cell_angstrom": [10.5, 10.5, 31.0], "elements": "O O O O Si O Si O O O O O Si O O Si Si Si O Si Si O O O Si O Si O O Si O O O Si O O O O O Si Si O O Si O O O O O Si Si O O O O O O Si Si O Si O O O Si Si O O Si O O Si O O Hf Hf O O O O O O O O O Hf Hf O Hf O Hf Hf Hf Hf O O Hf O Hf O O O O O O O O Hf Hf O Hf Hf Hf O O O Hf O O O O O O Hf O Hf O O O O O O Hf Hf O O O Hf O O O O Hf Hf O O O O Sm O O Sm O Sm Sm O O Sm Sm Sm Sm O O O O Sm O Sm O O O Sm O Sm", "tags": "101100001101111010111001000011101101111100010001011101000000111001010010112112121122211212111222212212111212222211222221211211111212212111122212111111111111111111111111111111", "positions_angstrom": [[2.279, 2.205, 10.569], [8.443, 6.073, 7.896], [4.708, 7.854, 13.211], [5.358, 10.008, 11.917], [9.724, 2.888, 8.378], [2.887, 0.908, 8.082], [4.263, 3.494, 7.05], [10.034, 6.24, 5.886], [0.873, 8.886, 10.177], [9.381, 0.801, 12.066], [4.219, 4.968, 6.383], [10.008, 6.663, 10.222], [3.294, 1.876, 9.378], [8.994, 3.293, 11.864], [9.014, 5.733, 12.837], [7.697, 0.242, 5.907], [7.791, 2.511, 15.957], [8.454, 5.959, 6.263], [2.231, 6.542, 10.381], [8.136, 4.745, 11.984], [3.186, 3.814, 14.286], [3.634, 6.554, 8.245], [2.22, 6.694, 6.08], [7.79, 2.395, 17.602], [1.938, 1.7, 6.996], [7.77, 4.581, 5.673], [6.352, 8.117, 6.167], [4.83, 7.526, 6.023], [2.902, 2.738, 15.469], [5.886, 0.463, 10.759], [7.924, 5.156, 10.387], [3.028, 2.708, 6.294], [8.906, 8.879, 9.145], [9.082, 5.635, 9.337], [8.655, 2.882, 7.19], [9.168, 1.946, 9.622], [4.488, 5.268, 10.508], [5.852, 5.591, 17.435], [0.716, 7.52, 12.344], [8.598, 1.845, 11.152], [7.491, 9.409, 8.55], [9.236, 10.458, 5.464], [0.541, 7.594, 7.981], [4.308, 8.456, 14.725], [6.641, 9.567, 5.435], [3.904, 3.24, 8.642], [10.012, 4.357, 9.012], [6.639, 10.019, 9.744], [6.643, 8.289, 7.75], [3.794, 6.561, 9.885], [5.441, 8.332, 11.841], [4.462, 10.032, 14.919], [7.672, 0.173, 7.542], [0.82, 1.477, 14.059], [0.144, 10.117, 7.749], [0.609, 8.67, 5.58], [5.844, 3.1, 6.879], [0.024, 8.908, 8.829], [0.727, 7.261, 6.381], [7.322, 1.73, 5.355], [8.754, 7.964, 15.497], [6.677, 4.501, 12.641], [10.109, 7.573, 14.727], [1.306, 0.767, 5.824], [0.179, 10.134, 6.118], [0.927, 7.341, 10.789], [0.671, 2.4, 7.796], [4.542, 7.879, 10.524], [3.73, 6.478, 6.647], [7.495, 7.1, 5.621], [4.686, 1.387, 10.165], [7.357, 3.101, 6.262], [5.086, 7.089, 19.891], [3.02, 8.402, 18.157], [7.402, 7.11, 25.217], [0.882, 3.523, 21.569], [3.854, 5.174, 14.877], [8.549, 1.861, 25.644], [4.88, 3.722, 19.833], [8.876, 3.612, 23.832], [7.433, 5.442, 21.744], [5.064, 10.5, 19.804], [3.299, 5.357, 25.642], [0.902, 3.608, 23.639], [0.862, 8.86, 25.597], [0.802, 0.23, 21.34], [8.832, 5.439, 20.282], [8.551, 8.859, 25.645], [6.231, 3.574, 21.463], [6.15, 3.613, 23.632], [1.119, 1.841, 16.198], [6.166, 3.686, 18.085], [3.723, 5.558, 20.36], [7.402, 3.611, 25.218], [3.305, 8.864, 25.641], [6.109, 8.862, 25.586], [4.741, 8.863, 24.111], [2.324, 10.103, 20.143], [9.993, 8.861, 24.122], [3.304, 1.861, 25.641], [7.679, 7.062, 19.728], [3.621, 3.611, 23.824], [2.323, 0.91, 17.564], [0.032, 0.142, 16.324], [2.722, 7.396, 20.846], [3.625, 7.111, 23.832], [9.241, 2.624, 15.293], [4.741, 1.863, 24.111], [7.404, 0.109, 25.218], [0.86, 1.862, 25.599], [9.992, 1.862, 24.124], [2.154, 3.609, 25.222], [6.239, 0.146, 21.502], [0.144, 8.858, 21.898], [8.874, 7.114, 23.826], [6.104, 5.362, 25.589], [2.154, 7.111, 25.222], [6.151, 7.109, 23.63], [0.903, 7.114, 23.638], [4.936, 5.252, 21.991], [3.624, 0.114, 23.825], [2.125, 5.076, 21.454], [8.733, 8.345, 17.073], [2.159, 0.11, 25.223], [4.88, 8.847, 21.939], [6.459, 7.306, 21.476], [6.6, 3.652, 15.808], [10.167, 1.842, 21.994], [5.038, 1.908, 22.005], [0.857, 5.365, 25.59], [7.4, 1.706, 20.966], [8.547, 5.364, 25.641], [4.738, 5.36, 24.113], [7.549, 6.79, 17.748], [6.108, 1.864, 25.585], [7.412, 9.037, 21.512], [10.118, 5.401, 22.028], [0.913, 7.001, 21.497], [0.044, 6.61, 19.754], [8.877, 0.111, 23.832], [0.903, 0.11, 23.642], [6.152, 0.11, 23.632], [3.878, 8.806, 19.954], [9.988, 5.364, 24.117], [6.959, 7.844, 11.803], [5.218, 7.526, 15.718], [8.212, 9.058, 14.391], [2.849, 5.228, 18.602], [1.401, 6.48, 14.288], [10.293, 0.27, 19.613], [4.275, 3.018, 13.341], [3.59, 1.63, 19.332], [7.432, 3.915, 19.724], [8.964, 7.847, 12.619], [0.87, 2.549, 12.331], [7.137, 1.191, 15.248], [1.85, 4.237, 13.423], [5.12, 3.548, 11.424], [1.099, 9.705, 18.067], [0.631, 5.037, 18.063], [6.066, 5.588, 14.811], [1.441, 5.956, 16.346], [10.175, 3.821, 19.984], [2.041, 2.08, 20.893], [0.366, 2.978, 17.546], [4.898, 1.484, 15.499], [2.802, 7.93, 15.029], [3.476, 6.599, 16.935], [6.931, 1.698, 11.201], [4.93, 2.217, 17.59], [7.797, 6.624, 15.558], [9.282, 0.541, 14.488], [8.823, 5.403, 18.045], [9.006, 2.057, 19.43]]}, "structure_after_r2SCAN": {"cell_angstrom": [10.5, 10.5, 31.0], "elements": "O O O O Si O Si O O O O O Si O O Si Si Si O Si Si O O O Si O Si O O Si O O O Si O O O O O Si Si O O Si O O O O O Si Si O O O O O O Si Si O Si O O O Si Si O O Si O O Si O O Hf Hf O O O O O O O O O Hf Hf O Hf O Hf Hf Hf Hf O O Hf O Hf O O O O O O O O Hf Hf O Hf Hf Hf O O O Hf O O O O O O Hf O Hf O O O O O O Hf Hf O O O Hf O O O O Hf Hf O O O O Sm O O Sm O Sm Sm O O Sm Sm Sm Sm O O O O Sm O Sm O O O Sm O Sm", "tags": "101100001101111010111001000011101101111100010001011101000000111001010010112112121122211212111222212212111212222211222221211211111212212111122212111111111111111111111111111111", "positions_angstrom": [[2.432, 2.222, 10.606], [8.443, 6.073, 7.896], [4.472, 7.828, 13.17], [5.299, 9.983, 11.902], [9.724, 2.888, 8.378], [2.887, 0.908, 8.082], [4.263, 3.494, 7.05], [10.034, 6.24, 5.886], [0.887, 8.899, 10.155], [9.298, 0.745, 11.996], [4.219, 4.968, 6.383], [9.972, 6.683, 10.19], [3.337, 1.847, 9.356], [8.891, 3.273, 11.828], [8.912, 5.748, 12.792], [7.697, 0.242, 5.907], [7.534, 2.64, 15.892], [8.454, 5.959, 6.263], [2.15, 6.51, 10.347], [8.049, 4.732, 11.953], [2.97, 3.875, 14.328], [3.634, 6.554, 8.245], [2.22, 6.694, 6.08], [7.518, 2.495, 17.526], [1.938, 1.7, 6.996], [7.77, 4.581, 5.673], [6.352, 8.117, 6.167], [4.83, 7.526, 6.023], [2.63, 2.887, 15.557], [5.873, 0.402, 10.745], [7.883, 5.146, 10.345], [3.028, 2.708, 6.294], [8.909, 8.877, 9.128], [9.063, 5.625, 9.341], [8.655, 2.882, 7.19], [9.145, 1.942, 9.597], [4.438, 5.314, 10.52], [5.6, 5.661, 17.424], [0.638, 7.586, 12.314], [8.533, 1.828, 11.118], [7.491, 9.409, 8.55], [9.236, 10.458, 5.464], [0.541, 7.594, 7.981], [4.113, 8.505, 14.682], [6.641, 9.567, 5.435], [3.904, 3.24, 8.642], [10.012, 4.357, 9.012], [6.68, 9.941, 9.791], [6.643, 8.289, 7.75], [3.719, 6.577, 9.884], [5.269, 8.305, 11.841], [4.265, 10.08, 14.717], [7.672, 0.173, 7.542], [0.706, 1.448, 14.127], [0.144, 10.117, 7.749], [0.609, 8.67, 5.58], [5.844, 3.1, 6.879], [0.024, 8.908, 8.829], [0.727, 7.261, 6.381], [7.322, 1.73, 5.355], [8.549, 8.001, 15.501], [6.583, 4.462, 12.566], [9.915, 7.732, 14.686], [1.306, 0.767, 5.824], [0.179, 10.134, 6.118], [0.882, 7.353, 10.785], [0.671, 2.4, 7.796], [4.39, 7.94, 10.486], [3.73, 6.478, 6.647], [7.495, 7.1, 5.621], [4.725, 1.273, 10.021], [7.357, 3.101, 6.262], [4.706, 7.035, 19.908], [2.722, 8.4, 18.204], [6.982, 7.056, 25.221], [0.477, 3.475, 21.588], [3.584, 5.286, 14.827], [8.13, 1.807, 25.648], [4.576, 3.745, 19.843], [8.456, 3.558, 23.836], [7.039, 5.398, 21.75], [4.778, 10.399, 19.809], [2.879, 5.303, 25.646], [0.482, 3.554, 23.643], [0.443, 8.806, 25.601], [0.435, 0.172, 21.381], [8.451, 5.408, 20.298], [8.131, 8.805, 25.649], [5.862, 3.514, 21.475], [5.73, 3.559, 23.636], [0.953, 1.783, 16.283], [5.9, 3.751, 18.089], [3.347, 5.521, 20.404], [6.982, 3.557, 25.222], [2.885, 8.81, 25.645], [5.689, 8.808, 25.59], [4.321, 8.809, 24.115], [2.0, 10.07, 20.232], [9.573, 8.807, 24.126], [2.884, 1.807, 25.644], [7.302, 7.036, 19.725], [3.201, 3.557, 23.828], [2.1, 0.801, 17.55], [-0.276, 0.176, 16.337], [2.33, 7.346, 20.854], [3.206, 7.057, 23.836], [8.967, 2.787, 15.197], [4.321, 1.809, 24.115], [6.985, 0.055, 25.222], [0.44, 1.808, 25.603], [9.573, 1.808, 24.128], [1.735, 3.555, 25.225], [5.883, 0.085, 21.533], [-0.241, 8.804, 21.917], [8.454, 7.06, 23.83], [5.685, 5.308, 25.593], [1.735, 7.057, 25.226], [5.732, 7.055, 23.634], [0.484, 7.06, 23.642], [4.541, 5.207, 22.014], [3.205, 0.059, 23.828], [1.713, 5.026, 21.438], [8.587, 8.361, 17.086], [1.739, 0.056, 25.227], [4.493, 8.796, 21.958], [6.07, 7.248, 21.498], [6.302, 3.728, 15.746], [9.759, 1.785, 21.977], [4.61, 1.852, 21.959], [0.437, 5.311, 25.594], [7.008, 1.667, 21.023], [8.127, 5.309, 25.645], [4.318, 5.306, 24.117], [7.294, 6.829, 17.748], [5.689, 1.81, 25.589], [7.036, 8.967, 21.556], [9.708, 5.364, 22.028], [0.524, 6.956, 21.515], [-0.351, 6.622, 19.762], [8.458, 0.057, 23.836], [0.483, 0.056, 23.646], [5.732, 0.056, 23.636], [3.522, 8.77, 20.021], [9.569, 5.31, 24.121], [6.742, 7.71, 11.819], [5.079, 7.642, 15.674], [7.898, 9.048, 14.409], [2.571, 5.147, 18.613], [1.238, 6.482, 14.284], [9.95, 0.126, 19.647], [4.093, 3.043, 13.451], [3.318, 1.619, 19.434], [7.101, 3.858, 19.755], [8.827, 7.949, 12.582], [0.802, 2.455, 12.322], [6.918, 1.277, 15.219], [1.682, 4.232, 13.38], [4.919, 3.477, 11.44], [0.695, 9.533, 18.076], [0.326, 5.008, 18.086], [5.882, 5.699, 14.658], [1.168, 6.077, 16.397], [9.807, 3.808, 19.991], [1.622, 2.04, 20.919], [0.094, 2.862, 17.606], [4.653, 1.536, 15.508], [2.623, 8.012, 15.051], [3.313, 6.624, 17.004], [6.879, 1.659, 11.166], [4.697, 2.264, 17.63], [7.664, 6.624, 15.572], [9.038, 0.582, 14.492], [8.443, 5.356, 18.052], [8.681, 1.969, 19.424]]}, "notes_on_the_results": {"known_limit": "Where our DFT code holds a lanthanide's 4f shell in the core, it uses pslibrary's PAW files with an added f projector. That projector was set by agreement with VASP, so a repeat in VASP isn't wholly independent. "}, "run_times": ["melt and quench of 2 cells with the learned potential PET-MAD, 64 runs (174 atoms): 2,109 to 6,602 s each on 4 vCPUs (AMD EPYC, Intel Xeon).", "r²SCAN relaxation in our DFT code, 126 runs (174 atoms): 210 to 1,578 s each on 16 vCPUs (AMD EPYC, Intel Xeon).", "HSE06 single point in our DFT code, 4 runs (174 atoms): 785 to 1,140 s each on 16 vCPUs (AMD EPYC, Intel Xeon)."]}